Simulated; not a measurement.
{"formula": "RbCuAmS3", "space_group": "Cmcm", "property": "altermagnetism and spin splitting", "method": {"name": "r²SCAN+rVV10", "program": "dft", "known_error": "Its classing of a given order agreed with a second analysis for all 137 antiferromagnets in our tests, so it is as sure as the calculated order and structure."}, "notes": ["These values belong to the calculated collinear order, which may well not be the real one, and another order would have others.", "The values leave out spin–orbit coupling.", "The remaining notes are on the crystal's structure and ground state.", "Nearly all the compounds of Am from which the hull is built are copies of like elements' compounds, so a missing competing phase is likelier than usual.", "A partly filled 5f shell has several states in r²SCAN, and a calculation can end in one that is up to 0.1 eV per atom above the lowest, with another gap and another ranking of the magnetic orders. In our tests against measurement, r²SCAN bound trivalent americium too weakly, by about 0.8 eV for each Am atom, and tetravalent by 0.4. So it can make americium divalent where it really isn't.", "The moments on americium are the spins alone, without the orbital moment. In trivalent americium, the usual kind, the orbital moment cancels the spin, so americium may really have no moment.", "r²SCAN puts the filled 5f levels of americium too high and the empty ones too low, which can close a gap.", "r²SCAN+rVV10 can give a metal moments that are too large, or that the real one lacks, and can choose the wrong order."], "caution": "The crystal's structure or ground state is in some doubt; see the notes after the results.", "values": {"is_altermagnet": false, "largest_spin_moment_within_a_sphere_μB": 5.57, "best_other_order_less_best_altermagnet_meV_per_magnetic_atom": -139}, "structure": {"cell": {"a": 3.969, "b": 14.281, "c": 10.33}, "sites": [["Rb", "4c", 0, 0.261, 0.25], ["Cu", "4c", 0, 0.5396, 0.25], ["Am", "4a", 0, 0, 0], ["S", "4c", 0, 0.9464, 0.25], ["S", "8f", 0, 0.3781, 0.5625]], "relaxed_in": "r²SCAN+rVV10", "starting_structure": "a guess, made by putting other elements into another crystal's structure, with its cell estimated from like compounds, by learned potentials and a fit to DFT's volumes"}, "ground_state": {"method": "r²SCAN+rVV10", "program": "dft", "energy_above_hull_meV_per_atom": 0, "magnetic_order": "antiferromagnetic", "kind_of_order_is_decided_in_this_method": false}, "notes_on_the_results": {"notes": ["In the calculated order, spins are parallel out to 6.51 Å, and opposed in all of the Am–Am pairs at 7.41 Å and in none at 7.94 Å. The real crystal's pattern can be another.", "It isn't an altermagnet, since a translation takes one spin's atoms to the other's, which makes the two spins' bands the same at every k-point. Of the orders that were searched, the best altermagnet lies 139 meV per Am higher. That compares the best order of each sort on the structure and k-points of the search's rougher runs, and so leaves out what each gains by relaxing.", "The remaining notes are on the crystal's structure and ground state.", "The magnetic order is undecided, since the lowest states are too close to rank with confidence."]}}